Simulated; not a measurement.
{"material": "CuGa₂ on Si(001)", "family": "metallic compounds on silicon and germanium", "design": {"semiconductor": "Si", "face": "(001)", "contact": "CuGa2"}, "name": "CuGa₂ on Si(001)", "semiconductor": "Si", "semiconductor_face": "(001)", "contact": "CuGa2", "contact_structure": "relaxed from COD 1524302", "contact_space_group": "P4/mmm", "spin": "none, so any magnetic order is left out", "terminating_element": null, "segregated_element": null, "method": "Periodic cells of alternating semiconductor and contact, each with two interfaces and its own orientation of the contact, which takes the strain. The learned potential PET-MAD chose each cell's endings and arrangement. Our DFT code then relaxed all but the semiconductor's middle in r²SCAN (PAW, 480 eV). A barrier joins r²SCAN's Fermi level to the bulk's HSE06 band edges through the electrostatic potential in that middle, with spin–orbit coupling in the valence edge. It and the interface energy are means of the cell's two interfaces. The interface energy is against the bulk semiconductor and the strained contact, whose strain energy is the learned potential's, at the chemical potentials given, which are in the middle of any range that is left free, and against the pure element for any added atoms. That with no reservoir has each cell at the potentials that favour it least, of those that the two crystals allow. A relaxation has settled once its forces are under 0.12 eV/Å and the next step promises under 0.03 eV, or once they are under 0.35 eV/Å and two steps have gained under 0.03 eV.", "check_against_measurements": {"summary": "This method failed its comparison with measurements on such contacts. Against published barriers of 12 compound contacts on Si and Ge, half of them sputtered nitrides and most with one reading, it was 0.30 eV off (root mean square). The difference between two contacts was 0.36 eV off, which is worse than the 0.26 eV of predicting none, and had the right sign in only 7 of 18 pairs that differ by 0.2 eV or more. Three of the nitrides, including the worst miss, had an amorphous layer at the interface, which the calculation lacks, but it fails without them too. SiGe and interface energies are unchecked. So these values are this method's, and aren't known to be a real contact's.", "properties": {}}, "notes": ["every interface is clean and at 0 K; the search lets the outer 3 to 4 Å of each crystal mix, which for a reactive metal can take up most or all of the contact, as that may be only 11 Å thick", "the search is short and can miss the lowest arrangement, and the barriers have no image lowering or band bending", "the k-mesh is shifted to leave out the zone's centre, so states at a band's very edge aren't sampled; a negative barrier means that the Fermi level lies in the band, and its size is rough", "VASP supplied the band edges' small steps from the k-mesh to the true extrema, and the spin–orbit shift"], "electron_barrier_eV": 0.67, "hole_barrier_eV": 0.45, "hse06_band_gap_eV": 1.12, "interface_energy_J_per_m2": 0.89, "interface_energy_with_no_reservoir_J_per_m2": 0.95, "values_are": "means over the cells", "cells_without_a_result": 0, "barrier_standard_error_eV": 0.08, "barrier_standard_error_is": "from these cells' scatter", "chemical_potentials_against_the_elements_eV": {"Si": 0.0, "Cu": -0.12, "Ga": -0.06}, "cells": [{"contact_face": "(001)", "contact_strains_percent": [1.8, 1.8], "area_angstrom2": 74.0, "formula": "Cu18Ga46Si90", "electron_barrier_eV": 0.74, "hole_barrier_eV": 0.38, "interface_energy_J_per_m2": 1.08, "k_mesh": [4, 4, 1], "largest_force_eV_per_angstrom": 0.049, "relaxation_settled": true, "thickest_mixed_layer_angstrom": 0.0, "contact_atoms": 64, "contact_atoms_over_3.6_angstrom_from_the_semiconductors": 53, "structure_from_the_learned_potential": {"lattice_angstrom": [[3.846, 7.693, 0.0], [-7.693, 3.846, 0.0], [-2.56, 1.878, 39.189]], "species": ["Ga", "Ga", "Ga", "Ga", "Ga", "Ga", "Ga", "Ga", "Ga", "Ga", "Ga", "Ga", "Ga", "Ga", "Si", "Si", "Si", "Si", "Si", "Si", "Si", "Si", "Si", "Si", "Si", "Si", "Si", "Si", "Si", "Si", "Si", "Si", "Si", "Si", "Si", "Si", "Si", "Si", "Si", "Si", "Si", "Si", "Si", "Si", "Si", "Si", "Si", "Si", "Si", "Si", "Si", "Si", "Si", "Si", "Si", "Si", "Si", "Si", "Si", "Si", "Si", "Si", "Si", "Si", "Si", "Si", "Si", "Si", "Si", "Si", "Si", "Si", "Si", "Si", "Si", "Si", "Si", "Si", "Si", "Si", "Si", "Si", "Si", "Si", "Si", "Si", "Si", "Si", "Si", "Si", "Si", "Si", "Si", "Si", "Si", "Si", "Si", "Si", "Si", "Si", "Si", "Si", "Si", "Si", "Ga", "Ga", "Ga", "Ga", "Ga", "Ga", "Ga", "Ga", "Ga", "Ga", "Ga", "Ga", "Ga", "Ga", "Cu", "Cu", "Cu", "Cu", "Cu", "Cu", "Cu", "Cu", "Cu", "Ga", "Ga", "Ga", "Ga", "Ga", "Ga", "Ga", "Ga", "Ga", "Ga", "Ga", "Ga", "Ga", "Ga", "Ga", "Ga", "Ga", "Ga", "Cu", "Cu", "Cu", "Cu", "Cu", "Cu", "Cu", "Cu", "Cu"], "cartesian_positions_angstrom": [[-5.778, 7.574, -15.208], [-4.484, 3.824, -15.236], [0.65, 7.636, -15.153], [3.128, 6.301, -15.13], [-0.673, 5.132, -15.114], [-3.165, 6.338, -15.061], [-1.892, 2.407, -15.041], [-7.008, 5.092, -15.104], [-1.978, 9.112, -15.018], [-5.793, 3.914, -13.04], [-1.796, 3.928, -13.04], [-2.042, 7.597, -13.013], [1.92, 7.102, -12.949], [1.954, 4.358, -12.865], [-3.795, 3.914, -11.667], [-0.047, 7.597, -11.642], [3.824, 7.666, -11.603], [0.041, 3.879, -11.522], [-3.863, 7.744, -11.49], [0.014, 9.614, -10.34], [0.013, 1.913, -10.244], [-3.853, 5.776, -10.214], [-3.812, 9.651, -10.158], [-0.034, 5.774, -10.16], [-1.934, 1.917, -8.904], [-1.865, 9.631, -8.862], [-5.772, 5.758, -8.851], [1.921, 5.788, -8.83], [-1.949, 5.774, -8.815], [-1.931, 3.828, -7.498], [-5.772, 7.693, -7.493], [1.919, 7.713, -7.489], [-1.918, 7.711, -7.484], [-5.751, 3.846, -7.481], [0.002, 7.696, -6.119], [-3.838, 3.845, -6.116], [-3.848, 7.698, -6.126], [-7.69, 3.848, -6.13], [-0.003, 3.842, -6.13], [0.0, 9.616, -4.76], [-3.846, 5.77, -4.76], [-3.846, 9.616, -4.76], [0.0, 1.923, -4.76], [0.0, 5.77, -4.76], [1.923, 5.77, -3.4], [-1.923, 1.923, -3.4], [-1.923, 5.77, -3.4], [-1.923, 9.616, -3.4], [-5.77, 5.77, -3.4], [1.923, 7.693, -2.04], [-1.923, 3.846, -2.04], [-1.923, 7.693, -2.04], [-5.77, 3.846, -2.04], [-5.77, 7.693, -2.04], [-3.846, 7.693, -0.68], [-7.693, 3.846, -0.68], [0.0, 3.846, -0.68], [0.0, 7.693, -0.68], [-3.846, 3.846, -0.68], [-3.846, 9.616, 0.68], [0.0, 1.923, 0.68], [0.0, 5.77, 0.68], [0.0, 9.616, 0.68], [-3.846, 5.77, 0.68], [-1.923, 5.77, 2.04], [-1.923, 9.616, 2.04], [-5.77, 5.77, 2.04], [1.923, 5.77, 2.04], [-1.923, 1.923, 2.04], [-1.923, 7.693, 3.4], [-5.77, 3.846, 3.4], [-5.77, 7.693, 3.4], [1.923, 7.693, 3.4], [-1.923, 3.846, 3.4], [0.0, 3.846, 4.76], [0.0, 7.693, 4.76], [-3.846, 3.846, 4.76], [-3.846, 7.693, 4.76], [-3.846, 11.539, 4.76], [0.005, 5.767, 6.117], [-0.005, 9.62, 6.127], [-3.847, 5.77, 6.131], [-3.854, 9.61, 6.131], [-0.0, 1.925, 6.12], [-1.91, 5.76, 7.483], [-1.921, 1.934, 7.484], [-1.929, 9.606, 7.494], [-5.777, 5.782, 7.491], [1.911, 5.743, 7.501], [1.889, 7.69, 8.817], [-5.779, 3.855, 8.832], [-1.934, 7.672, 8.855], [-1.871, 3.851, 8.865], [1.906, 3.831, 8.908], [3.804, 7.684, 10.16], [-3.82, 3.867, 10.16], [-0.015, 7.684, 10.218], [-3.841, 7.668, 10.252], [0.007, 3.83, 10.345], [-3.875, 1.96, 11.49], [-3.817, 9.637, 11.524], [-3.875, 5.725, 11.607], [-0.057, 1.812, 11.645], [0.042, 5.823, 11.671], [-1.903, 10.113, 12.869], [-5.783, 5.156, 12.946], [-2.054, 1.812, 13.009], [-1.954, 5.813, 13.044], [2.039, 5.83, 13.047], [1.958, 4.293, 15.037], [0.692, 8.227, 15.056], [-1.98, 3.299, 15.03], [-3.17, 6.984, 15.102], [-4.577, 4.343, 15.124], [3.187, 7.021, 15.114], [0.648, 1.837, 15.153], [-0.639, 5.709, 15.232], [-1.943, 9.468, 15.207], [-6.437, 3.74, 16.806], [-3.843, 2.489, 16.746], [-1.276, 1.247, 16.766], [-3.883, 8.912, 16.765], [-1.238, 7.641, 16.801], [1.283, 6.338, 16.784], [-5.059, 6.337, 16.801], [-2.651, 5.06, 16.817], [-0.006, 3.746, 16.693], [0.653, 1.864, 18.327], [-4.524, 4.392, 18.398], [-1.93, 3.143, 18.318], [3.185, 6.985, 18.366], [-1.931, 9.538, 18.363], [0.664, 8.287, 18.34], [1.9, 4.414, 18.315], [-3.187, 7.004, 18.358], [-0.653, 5.679, 18.332], [0.643, 1.813, 20.828], [-4.498, 4.398, 20.888], [-1.895, 3.146, 20.81], [3.212, 6.976, 20.862], [-1.901, 9.535, 20.872], [0.616, 8.225, 20.818], [1.958, 4.425, 20.812], [-3.216, 6.966, 20.841], [-0.629, 5.681, 20.835], [-6.414, 3.736, 22.494], [-3.763, 2.485, 22.396], [-1.346, 1.21, 22.36], [-3.844, 8.932, 22.425], [-1.306, 7.568, 22.396], [1.311, 6.318, 22.441], [-5.132, 6.333, 22.392], [-2.583, 5.05, 22.427], [0.054, 3.774, 22.369]]}, "structure_relaxed_in_r2scan": {"lattice_angstrom": [[3.846, 7.693, 0.0], [-7.693, 3.846, 0.0], [-2.687, 1.859, 39.37]], "species": ["Ga", "Ga", "Ga", "Ga", "Ga", "Ga", "Ga", "Ga", "Ga", "Ga", "Ga", "Ga", "Ga", "Ga", "Si", "Si", "Si", "Si", "Si", "Si", "Si", "Si", "Si", "Si", "Si", "Si", "Si", "Si", "Si", "Si", "Si", "Si", "Si", "Si", "Si", "Si", "Si", "Si", "Si", "Si", "Si", "Si", "Si", "Si", "Si", "Si", "Si", "Si", "Si", "Si", "Si", "Si", "Si", "Si", "Si", "Si", "Si", "Si", "Si", "Si", "Si", "Si", "Si", "Si", "Si", "Si", "Si", "Si", "Si", "Si", "Si", "Si", "Si", "Si", "Si", "Si", "Si", "Si", "Si", "Si", "Si", "Si", "Si", "Si", "Si", "Si", "Si", "Si", "Si", "Si", "Si", "Si", "Si", "Si", "Si", "Si", "Si", "Si", "Si", "Si", "Si", "Si", "Si", "Si", "Ga", "Ga", "Ga", "Ga", "Ga", "Ga", "Ga", "Ga", "Ga", "Ga", "Ga", "Ga", "Ga", "Ga", "Cu", "Cu", "Cu", "Cu", "Cu", "Cu", "Cu", "Cu", "Cu", "Ga", "Ga", "Ga", "Ga", "Ga", "Ga", "Ga", "Ga", "Ga", "Ga", "Ga", "Ga", "Ga", "Ga", "Ga", "Ga", "Ga", "Ga", "Cu", "Cu", "Cu", "Cu", "Cu", "Cu", "Cu", "Cu", "Cu"], "cartesian_positions_angstrom": [[-5.699, 7.597, -15.277], [-4.368, 3.853, -15.226], [0.724, 7.65, -15.176], [3.252, 6.315, -15.161], [-0.531, 5.105, -15.124], [-3.061, 6.347, -15.086], [-1.81, 2.457, -15.116], [-6.925, 5.127, -15.132], [-1.861, 9.094, -15.066], [-5.807, 4.007, -13.055], [-1.795, 3.894, -13.05], [-2.072, 7.601, -13.013], [1.866, 7.041, -12.971], [1.91, 4.399, -12.903], [-3.792, 3.892, -11.641], [-0.094, 7.603, -11.594], [3.782, 7.68, -11.608], [0.039, 3.866, -11.488], [-3.923, 7.715, -11.483], [-0.006, 9.606, -10.314], [-0.005, 1.897, -10.226], [-3.87, 5.763, -10.202], [-3.836, 9.649, -10.178], [-0.051, 5.768, -10.141], [-1.949, 1.914, -8.884], [-1.894, 9.629, -8.858], [-5.787, 5.748, -8.834], [1.915, 5.784, -8.825], [-1.966, 5.767, -8.798], [-1.943, 3.825, -7.486], [-5.78, 7.689, -7.49], [1.907, 7.705, -7.481], [-1.932, 7.709, -7.48], [-5.765, 3.838, -7.471], [-0.009, 7.695, -6.117], [-3.85, 3.842, -6.11], [-3.857, 7.697, -6.122], [-7.699, 3.847, -6.124], [-0.011, 3.842, -6.126], [0.0, 9.616, -4.76], [-3.846, 5.77, -4.76], [-3.846, 9.616, -4.76], [0.0, 1.923, -4.76], [0.0, 5.77, -4.76], [1.923, 5.77, -3.4], [-1.923, 1.923, -3.4], [-1.923, 5.77, -3.4], [-1.923, 9.616, -3.4], [-5.77, 5.77, -3.4], [1.923, 7.693, -2.04], [-1.923, 3.846, -2.04], [-1.923, 7.693, -2.04], [-5.77, 3.846, -2.04], [-5.77, 7.693, -2.04], [-3.846, 7.693, -0.68], [-7.693, 3.846, -0.68], [0.0, 3.846, -0.68], [0.0, 7.693, -0.68], [-3.846, 3.846, -0.68], [-3.846, 9.616, 0.68], [0.0, 1.923, 0.68], [0.0, 5.77, 0.68], [0.0, 9.616, 0.68], [-3.846, 5.77, 0.68], [-1.923, 5.77, 2.04], [-1.923, 9.616, 2.04], [-5.77, 5.77, 2.04], [1.923, 5.77, 2.04], [-1.923, 1.923, 2.04], [-1.923, 7.693, 3.4], [-5.77, 3.846, 3.4], [-5.77, 7.693, 3.4], [1.923, 7.693, 3.4], [-1.923, 3.846, 3.4], [0.0, 3.846, 4.76], [0.0, 7.693, 4.76], [-3.846, 3.846, 4.76], [-3.846, 7.693, 4.76], [-3.846, 11.539, 4.76], [0.009, 5.766, 6.108], [-0.0, 9.621, 6.117], [-3.841, 5.768, 6.119], [-3.848, 9.612, 6.122], [0.001, 1.926, 6.112], [-1.904, 5.759, 7.464], [-1.92, 1.94, 7.47], [-1.922, 9.613, 7.48], [-5.771, 5.779, 7.471], [1.917, 5.749, 7.483], [1.895, 7.695, 8.79], [-5.764, 3.859, 8.813], [-1.925, 7.672, 8.818], [-1.874, 3.855, 8.847], [1.918, 3.832, 8.869], [3.814, 7.688, 10.127], [-3.816, 3.88, 10.157], [-0.011, 7.688, 10.184], [-3.828, 7.669, 10.208], [0.024, 3.826, 10.296], [-3.906, 1.952, 11.464], [-3.815, 9.635, 11.471], [-3.876, 5.759, 11.584], [-0.062, 1.825, 11.588], [0.072, 5.808, 11.603], [-1.928, 10.104, 12.87], [-5.784, 5.109, 12.925], [-2.053, 1.86, 12.964], [-1.925, 5.85, 13.014], [2.047, 5.827, 13.014], [1.963, 4.331, 15.044], [0.692, 8.257, 15.016], [-1.932, 3.321, 15.01], [-3.177, 7.025, 15.052], [-4.554, 4.346, 15.111], [3.215, 6.991, 15.084], [0.598, 1.831, 15.112], [-0.595, 5.771, 15.19], [-1.928, 9.469, 15.227], [-6.379, 3.774, 16.868], [-3.826, 2.476, 16.765], [-1.315, 1.191, 16.821], [-3.878, 8.943, 16.821], [-1.332, 7.617, 16.876], [1.332, 6.374, 16.826], [-5.096, 6.312, 16.823], [-2.601, 5.1, 16.831], [-0.008, 3.754, 16.722], [0.611, 1.864, 18.382], [-4.462, 4.397, 18.441], [-1.935, 3.137, 18.347], [3.218, 6.999, 18.437], [-1.921, 9.542, 18.432], [0.614, 8.27, 18.4], [1.897, 4.41, 18.365], [-3.251, 7.015, 18.426], [-0.617, 5.685, 18.369], [0.674, 1.825, 20.892], [-4.504, 4.38, 20.961], [-1.964, 3.173, 20.875], [3.197, 6.954, 20.959], [-1.952, 9.549, 20.973], [0.667, 8.22, 20.884], [1.913, 4.415, 20.904], [-3.193, 6.998, 20.906], [-0.647, 5.678, 20.904], [-6.442, 3.755, 22.585], [-3.801, 2.445, 22.51], [-1.296, 1.242, 22.426], [-3.893, 8.893, 22.545], [-1.251, 7.609, 22.441], [1.282, 6.292, 22.546], [-5.111, 6.357, 22.469], [-2.618, 5.078, 22.499], [-0.04, 3.735, 22.462]]}}, {"contact_face": "(001)", "contact_strains_percent": [-3.4, -3.4], "area_angstrom2": 59.2, "formula": "Cu26Ga40Si68", "electron_barrier_eV": 0.43, "hole_barrier_eV": 0.69, "interface_energy_J_per_m2": 0.9, "rough_electron_barriers_at_the_semiconductors_upper_and_lower_faces_from_the_field_in_its_middle_eV": [0.18, 0.69], "k_mesh": [4, 4, 1], "largest_force_eV_per_angstrom": 0.075, "relaxation_settled": true, "thickest_mixed_layer_angstrom": 0.0, "contact_atoms": 66, "contact_atoms_over_3.6_angstrom_from_the_semiconductors": 46, "structure_from_the_learned_potential": {"lattice_angstrom": [[7.693, 0.0, 0.0], [0.0, 7.693, 0.0], [1.934, 1.902, 39.127]], "species": ["Cu", "Cu", "Cu", "Cu", "Cu", "Cu", "Cu", "Cu", "Ga", "Ga", "Ga", "Ga", "Ga", "Ga", "Ga", "Ga", "Si", "Si", "Si", "Si", "Si", "Si", "Si", "Si", "Si", "Si", "Si", "Si", "Si", "Si", "Si", "Si", "Si", "Si", "Si", "Si", "Si", "Si", "Si", "Si", "Si", "Si", "Si", "Si", "Si", "Si", "Si", "Si", "Si", "Si", "Si", "Si", "Si", "Si", "Si", "Si", "Si", "Si", "Si", "Si", "Si", "Si", "Si", "Si", "Si", "Si", "Si", "Si", "Si", "Si", "Si", "Si", "Si", "Si", "Si", "Si", "Si", "Si", "Si", "Si", "Cu", "Cu", "Si", "Si", "Si", "Si", "Cu", "Cu", "Cu", "Cu", "Cu", "Cu", "Cu", "Cu", "Ga", "Ga", "Ga", "Ga", "Ga", "Ga", "Ga", "Ga", "Ga", "Ga", "Ga", "Ga", "Ga", "Ga", "Ga", "Ga", "Cu", "Cu", "Cu", "Cu", "Cu", "Cu", "Cu", "Cu", "Ga", "Ga", "Ga", "Ga", "Ga", "Ga", "Ga", "Ga", "Ga", "Ga", "Ga", "Ga", "Ga", "Ga", "Ga", "Ga"], "cartesian_positions_angstrom": [[5.764, 7.7, -15.53], [5.764, 3.854, -15.53], [1.917, 7.701, -15.535], [1.917, 3.855, -15.535], [3.831, 1.932, -15.519], [7.696, 1.93, -15.522], [7.696, 5.777, -15.521], [3.831, 5.778, -15.518], [5.765, 1.932, -13.811], [5.765, 5.778, -13.809], [0.041, 3.854, -13.761], [0.041, 7.701, -13.761], [3.794, 3.856, -13.757], [3.794, 7.703, -13.757], [1.919, 1.932, -13.756], [1.919, 5.778, -13.755], [4.564, 7.698, -11.467], [4.564, 3.852, -11.466], [6.983, 7.7, -11.464], [6.983, 3.853, -11.464], [7.588, 5.777, -10.226], [3.96, 1.928, -10.227], [3.96, 5.775, -10.227], [7.588, 1.931, -10.226], [1.927, 1.926, -8.988], [1.927, 5.773, -8.988], [5.773, 5.775, -8.733], [5.773, 1.928, -8.733], [1.925, 3.849, -7.573], [1.926, 7.696, -7.573], [5.772, 3.851, -7.405], [5.771, 7.697, -7.404], [3.816, 3.847, -6.124], [3.816, 0.0, -6.124], [0.034, 3.847, -6.124], [0.034, 0.0, -6.124], [3.846, 5.77, -4.76], [3.846, 1.923, -4.76], [0.0, 5.77, -4.76], [0.0, 1.923, -4.76], [5.77, 1.923, -3.4], [5.77, 5.77, -3.4], [1.923, 1.923, -3.4], [1.923, 5.77, -3.4], [5.77, 3.846, -2.04], [5.77, 7.693, -2.04], [1.923, 3.846, -2.04], [1.923, 7.693, -2.04], [0.0, 0.0, -0.68], [0.0, 3.846, -0.68], [3.846, 0.0, -0.68], [3.846, 3.846, -0.68], [0.0, 1.923, 0.68], [0.0, 5.77, 0.68], [3.846, 1.923, 0.68], [3.846, 5.77, 0.68], [1.923, 5.77, 2.04], [1.923, 1.923, 2.04], [5.77, 5.77, 2.04], [5.77, 1.923, 2.04], [1.923, 7.693, 3.4], [1.923, 3.846, 3.4], [5.77, 7.693, 3.4], [5.77, 3.846, 3.4], [3.846, 3.846, 4.76], [3.846, 0.0, 4.76], [0.0, 3.846, 4.76], [0.0, 0.0, 4.76], [3.791, 5.769, 6.124], [3.79, 1.922, 6.124], [7.745, 5.769, 6.124], [7.745, 1.923, 6.124], [5.767, 1.92, 7.361], [5.768, 5.766, 7.362], [1.921, 5.764, 7.591], [1.921, 1.918, 7.591], [5.768, -0.003, 8.701], [5.768, 3.843, 8.701], [1.921, 7.686, 8.979], [1.921, 3.84, 8.979], [5.762, 5.766, 10.28], [5.766, 1.92, 10.282], [3.959, 3.844, 10.283], [7.576, -0.002, 10.283], [3.959, -0.002, 10.283], [7.576, 3.844, 10.283], [1.92, 3.843, 11.674], [1.92, -0.004, 11.674], [7.692, 5.765, 11.798], [0.002, 1.918, 11.799], [3.837, 1.92, 11.8], [3.836, 5.766, 11.8], [5.766, 7.688, 12.025], [5.766, 3.842, 12.025], [1.916, 5.764, 13.424], [1.917, 1.917, 13.425], [0.049, 3.84, 13.541], [3.787, 3.841, 13.54], [3.787, 7.687, 13.541], [0.049, 7.686, 13.541], [5.763, 1.918, 13.601], [5.762, 5.765, 13.601], [5.773, 5.756, 16.067], [3.849, 3.834, 16.041], [5.773, 1.91, 16.067], [3.849, 7.68, 16.041], [1.927, 5.757, 15.966], [0.003, 3.834, 16.041], [1.927, 1.911, 15.966], [0.003, 7.68, 16.041], [3.834, 5.76, 17.73], [1.924, 3.838, 17.713], [3.834, 1.914, 17.73], [1.924, 7.684, 17.713], [7.705, 5.76, 17.73], [5.769, 3.837, 17.742], [7.705, 1.914, 17.73], [5.769, 7.683, 17.742], [5.769, 5.761, 19.412], [3.839, 3.838, 19.439], [5.769, 1.915, 19.412], [3.839, 7.685, 19.439], [1.923, 5.762, 19.408], [7.699, 3.838, 19.437], [1.923, 1.916, 19.408], [7.699, 7.685, 19.437], [5.784, 5.753, 21.902], [3.854, 3.829, 21.936], [5.784, 1.906, 21.902], [3.854, 7.676, 21.936], [1.923, 5.752, 21.898], [0.005, 3.829, 21.936], [1.923, 1.906, 21.898], [0.005, 7.676, 21.936]]}, "structure_relaxed_in_r2scan": {"lattice_angstrom": [[7.693, 0.0, 0.0], [0.0, 7.693, 0.0], [1.941, 1.902, 39.095]], "species": ["Cu", "Cu", "Cu", "Cu", "Cu", "Cu", "Cu", "Cu", "Ga", "Ga", "Ga", "Ga", "Ga", "Ga", "Ga", "Ga", "Si", "Si", "Si", "Si", "Si", "Si", "Si", "Si", "Si", "Si", "Si", "Si", "Si", "Si", "Si", "Si", "Si", "Si", "Si", "Si", "Si", "Si", "Si", "Si", "Si", "Si", "Si", "Si", "Si", "Si", "Si", "Si", "Si", "Si", "Si", "Si", "Si", "Si", "Si", "Si", "Si", "Si", "Si", "Si", "Si", "Si", "Si", "Si", "Si", "Si", "Si", "Si", "Si", "Si", "Si", "Si", "Si", "Si", "Si", "Si", "Si", "Si", "Si", "Si", "Cu", "Cu", "Si", "Si", "Si", "Si", "Cu", "Cu", "Cu", "Cu", "Cu", "Cu", "Cu", "Cu", "Ga", "Ga", "Ga", "Ga", "Ga", "Ga", "Ga", "Ga", "Ga", "Ga", "Ga", "Ga", "Ga", "Ga", "Ga", "Ga", "Cu", "Cu", "Cu", "Cu", "Cu", "Cu", "Cu", "Cu", "Ga", "Ga", "Ga", "Ga", "Ga", "Ga", "Ga", "Ga", "Ga", "Ga", "Ga", "Ga", "Ga", "Ga", "Ga", "Ga"], "cartesian_positions_angstrom": [[5.76, 7.7, -15.572], [5.76, 3.853, -15.572], [1.909, 7.7, -15.509], [1.909, 3.853, -15.509], [3.795, 1.931, -15.525], [7.723, 1.931, -15.525], [7.723, 5.777, -15.525], [3.795, 5.777, -15.525], [5.757, 1.93, -13.956], [5.757, 5.777, -13.956], [0.006, 3.854, -13.78], [0.006, 7.7, -13.78], [3.814, 3.854, -13.769], [3.814, 7.7, -13.769], [1.915, 1.931, -13.748], [1.915, 5.777, -13.749], [4.562, 7.696, -11.473], [4.562, 3.85, -11.473], [6.989, 7.696, -11.472], [6.989, 3.849, -11.472], [7.593, 5.772, -10.227], [3.957, 1.926, -10.227], [3.957, 5.773, -10.227], [7.593, 1.926, -10.227], [1.928, 1.925, -8.976], [1.928, 5.771, -8.976], [5.774, 5.772, -8.733], [5.774, 1.926, -8.733], [1.926, 3.848, -7.571], [1.926, 7.694, -7.571], [5.772, 3.849, -7.406], [5.772, 7.695, -7.406], [3.815, 3.847, -6.125], [3.815, 0.0, -6.125], [0.035, 3.847, -6.125], [0.035, 0.0, -6.125], [3.846, 5.77, -4.76], [3.846, 1.923, -4.76], [0.0, 5.77, -4.76], [0.0, 1.923, -4.76], [5.77, 1.923, -3.4], [5.77, 5.77, -3.4], [1.923, 1.923, -3.4], [1.923, 5.77, -3.4], [5.77, 3.846, -2.04], [5.77, 7.693, -2.04], [1.923, 3.846, -2.04], [1.923, 7.693, -2.04], [0.0, 0.0, -0.68], [0.0, 3.846, -0.68], [3.846, 0.0, -0.68], [3.846, 3.846, -0.68], [0.0, 1.923, 0.68], [0.0, 5.77, 0.68], [3.846, 1.923, 0.68], [3.846, 5.77, 0.68], [1.923, 5.77, 2.04], [1.923, 1.923, 2.04], [5.77, 5.77, 2.04], [5.77, 1.923, 2.04], [1.923, 7.693, 3.4], [1.923, 3.846, 3.4], [5.77, 7.693, 3.4], [5.77, 3.846, 3.4], [3.846, 3.846, 4.76], [3.846, 0.0, 4.76], [0.0, 3.846, 4.76], [0.0, 0.0, 4.76], [3.79, 5.769, 6.126], [3.79, 1.923, 6.126], [7.749, 5.769, 6.124], [7.749, 1.923, 6.124], [5.77, 1.92, 7.367], [5.77, 5.767, 7.368], [1.922, 5.767, 7.598], [1.922, 1.92, 7.598], [5.771, -0.003, 8.736], [5.771, 3.843, 8.736], [1.92, 7.69, 8.985], [1.921, 3.843, 8.985], [5.772, 5.766, 10.306], [5.772, 1.919, 10.306], [3.954, 3.842, 10.312], [7.584, -0.004, 10.318], [3.954, -0.004, 10.312], [7.584, 3.842, 10.318], [1.923, 3.841, 11.734], [1.923, -0.005, 11.734], [7.689, 5.765, 11.824], [-0.004, 1.919, 11.825], [3.849, 1.919, 11.823], [3.848, 5.765, 11.823], [5.764, 7.688, 12.057], [5.764, 3.842, 12.057], [1.922, 5.764, 13.443], [1.923, 1.918, 13.443], [0.056, 3.842, 13.565], [3.78, 3.841, 13.57], [3.78, 7.688, 13.57], [0.056, 7.688, 13.565], [5.763, 1.918, 13.613], [5.763, 5.765, 13.613], [5.771, 5.759, 16.065], [3.843, 3.836, 16.054], [5.771, 1.913, 16.065], [3.843, 7.682, 16.054], [1.922, 5.759, 15.983], [0.001, 3.836, 16.038], [1.921, 1.913, 15.984], [0.001, 7.682, 16.038], [3.832, 5.76, 17.736], [1.923, 3.836, 17.708], [3.832, 1.913, 17.736], [1.923, 7.683, 17.708], [7.705, 5.76, 17.726], [5.767, 3.836, 17.732], [7.705, 1.913, 17.726], [5.767, 7.683, 17.732], [5.778, 5.76, 19.404], [3.842, 3.837, 19.428], [5.778, 1.914, 19.404], [3.842, 7.683, 19.428], [1.912, 5.76, 19.398], [7.692, 3.837, 19.414], [1.912, 1.914, 19.398], [7.692, 7.683, 19.414], [5.765, 5.755, 21.871], [3.852, 3.832, 21.911], [5.765, 1.909, 21.871], [3.852, 7.678, 21.911], [1.938, 5.755, 21.86], [0.005, 3.832, 21.911], [1.938, 1.909, 21.86], [0.005, 7.678, 21.911]]}}, {"contact_face": "(001)", "contact_strains_percent": [-3.4, -3.4], "area_angstrom2": 74.0, "formula": "Cu20Ga45Si80", "electron_barrier_eV": 0.71, "hole_barrier_eV": 0.41, "interface_energy_J_per_m2": 0.9, "k_mesh": [4, 4, 1], "largest_force_eV_per_angstrom": 0.036, "relaxation_settled": true, "thickest_mixed_layer_angstrom": 0.0, "contact_atoms": 65, "contact_atoms_over_3.6_angstrom_from_the_semiconductors": 51, "structure_from_the_learned_potential": {"lattice_angstrom": [[3.846, 7.693, 0.0], [-7.693, 3.846, 0.0], [-2.215, 4.607, 35.556]], "species": ["Ga", "Ga", "Ga", "Ga", "Ga", "Ga", "Ga", "Ga", "Ga", "Ga", "Ga", "Ga", "Ga", "Ga", "Ga", "Si", "Si", "Si", "Si", "Si", "Si", "Si", "Si", "Si", "Si", "Si", "Si", "Si", "Si", "Si", "Si", "Si", "Si", "Si", "Si", "Si", "Si", "Si", "Si", "Si", "Si", "Si", "Si", "Si", "Si", "Si", "Si", "Si", "Si", "Si", "Si", "Si", "Si", "Si", "Si", "Si", "Si", "Si", "Si", "Si", "Si", "Si", "Si", "Si", "Si", "Si", "Si", "Si", "Si", "Si", "Si", "Si", "Si", "Si", "Si", "Si", "Si", "Si", "Si", "Si", "Si", "Si", "Si", "Si", "Si", "Si", "Si", "Si", "Si", "Si", "Si", "Si", "Si", "Si", "Si", "Ga", "Ga", "Ga", "Ga", "Ga", "Ga", "Ga", "Ga", "Ga", "Ga", "Cu", "Cu", "Cu", "Cu", "Cu", "Cu", "Cu", "Cu", "Cu", "Cu", "Ga", "Ga", "Ga", "Ga", "Ga", "Ga", "Ga", "Ga", "Ga", "Ga", "Ga", "Ga", "Ga", "Ga", "Ga", "Ga", "Ga", "Ga", "Ga", "Ga", "Cu", "Cu", "Cu", "Cu", "Cu", "Cu", "Cu", "Cu", "Cu", "Cu"], "cartesian_positions_angstrom": [[-3.854, 11.378, -13.874], [-4.324, 8.623, -13.896], [0.431, 2.549, -13.901], [0.729, 5.18, -13.858], [-5.034, 3.312, -13.771], [-1.959, 5.565, -13.814], [1.159, 7.893, -13.718], [-2.276, 2.962, -13.732], [-1.621, 8.204, -13.683], [-4.639, 5.986, -13.762], [-0.184, 3.854, -11.748], [-3.747, 3.782, -11.655], [-3.577, 7.732, -11.674], [-0.109, 7.753, -11.562], [3.813, 7.676, -11.485], [-3.782, 5.767, -10.298], [-0.05, 5.763, -10.262], [-0.024, 1.974, -10.231], [-3.817, 9.583, -10.169], [-3.844, 1.942, -10.144], [-5.742, 5.797, -8.928], [1.898, 5.749, -8.895], [-1.925, 5.762, -8.849], [-1.912, 1.931, -8.826], [-1.916, 9.633, -8.804], [-5.767, 7.69, -7.506], [1.927, 7.675, -7.5], [-5.768, 3.888, -7.497], [-1.92, 7.688, -7.474], [-1.922, 3.853, -7.466], [0.008, 7.689, -6.125], [-3.852, 3.853, -6.122], [-3.851, 7.693, -6.127], [-7.69, 3.849, -6.13], [0.011, 3.845, -6.125], [0.0, 9.616, -4.76], [-3.846, 5.77, -4.76], [-3.846, 9.616, -4.76], [0.0, 1.923, -4.76], [0.0, 5.77, -4.76], [1.923, 5.77, -3.4], [-1.923, 1.923, -3.4], [-1.923, 5.77, -3.4], [-1.923, 9.616, -3.4], [-5.77, 5.77, -3.4], [1.923, 7.693, -2.04], [-1.923, 3.846, -2.04], [-1.923, 7.693, -2.04], [-5.77, 3.846, -2.04], [-5.77, 7.693, -2.04], [-3.846, 7.693, -0.68], [-7.693, 3.846, -0.68], [0.0, 3.846, -0.68], [0.0, 7.693, -0.68], [-3.846, 3.846, -0.68], [-3.846, 9.616, 0.68], [0.0, 1.923, 0.68], [0.0, 5.77, 0.68], [0.0, 9.616, 0.68], [-3.846, 5.77, 0.68], [-1.923, 5.77, 2.04], [-1.923, 9.616, 2.04], [-5.77, 5.77, 2.04], [1.923, 5.77, 2.04], [-1.923, 1.923, 2.04], [-1.923, 7.693, 3.4], [-5.77, 3.846, 3.4], [-5.77, 7.693, 3.4], [1.923, 7.693, 3.4], [-1.923, 3.846, 3.4], [0.0, 3.846, 4.76], [0.0, 7.693, 4.76], [-3.846, 3.846, 4.76], [-3.846, 7.693, 4.76], [-3.846, 11.539, 4.76], [0.039, 5.769, 6.103], [-0.008, 9.617, 6.159], [-3.895, 5.768, 6.102], [-3.758, 9.618, 6.122], [-0.08, 1.92, 6.127], [-1.933, 5.771, 7.396], [2.012, 5.775, 7.425], [-5.854, 5.748, 7.447], [-1.974, 1.927, 7.58], [-1.88, 9.613, 7.602], [-5.767, 7.69, 8.748], [-1.955, 3.932, 8.867], [1.927, 7.63, 8.88], [-1.906, 7.603, 8.885], [-5.773, 3.899, 8.929], [0.037, 4.471, 9.998], [-3.894, 7.067, 10.046], [0.027, 6.873, 10.098], [-3.856, 4.667, 10.16], [3.822, 7.682, 10.266], [0.011, 1.384, 12.262], [-4.088, 10.159, 12.276], [-1.807, 7.12, 12.356], [-2.688, 1.811, 12.332], [-1.407, 9.741, 12.355], [0.364, 4.041, 12.331], [-2.331, 4.438, 12.385], [-4.475, 7.508, 12.348], [0.833, 6.885, 12.409], [-4.944, 4.686, 12.434], [1.973, 5.207, 13.947], [-6.098, 6.37, 13.962], [2.421, 7.896, 14.073], [-1.077, 2.885, 14.08], [-0.671, 5.584, 14.091], [-6.517, 3.656, 14.098], [-3.028, 8.677, 14.103], [-3.433, 5.981, 14.121], [-0.309, 8.269, 14.216], [-3.783, 3.284, 14.224], [-1.872, 7.106, 15.782], [-2.225, 4.449, 15.8], [-2.584, 1.735, 15.786], [0.866, 6.715, 15.802], [-4.59, 7.519, 15.764], [-4.971, 4.839, 15.812], [-1.505, 9.816, 15.788], [0.467, 4.043, 15.769], [0.085, 1.367, 15.789], [-4.197, 10.19, 15.793], [-1.873, 7.092, 18.283], [-2.237, 4.421, 18.308], [-2.605, 1.764, 18.284], [0.84, 6.721, 18.297], [-4.565, 7.483, 18.273], [-4.941, 4.837, 18.318], [-1.476, 9.85, 18.28], [0.46, 4.007, 18.289], [0.084, 1.366, 18.296], [-4.165, 10.212, 18.283], [-3.432, 5.98, 20.048], [-3.782, 3.315, 20.012], [-0.322, 8.288, 19.877], [-0.686, 5.553, 19.963], [-6.092, 6.348, 20.086], [-6.47, 3.687, 20.006], [-3.032, 8.66, 19.901], [-1.053, 2.865, 20.066], [2.389, 7.899, 19.943], [1.988, 5.186, 19.953]]}, "structure_relaxed_in_r2scan": {"lattice_angstrom": [[3.846, 7.693, 0.0], [-7.693, 3.846, 0.0], [-2.233, 4.603, 35.64]], "species": ["Ga", "Ga", "Ga", "Ga", "Ga", "Ga", "Ga", "Ga", "Ga", "Ga", "Ga", "Ga", "Ga", "Ga", "Ga", "Si", "Si", "Si", "Si", "Si", "Si", "Si", "Si", "Si", "Si", "Si", "Si", "Si", "Si", "Si", "Si", "Si", "Si", "Si", "Si", "Si", "Si", "Si", "Si", "Si", "Si", "Si", "Si", "Si", "Si", "Si", "Si", "Si", "Si", "Si", "Si", "Si", "Si", "Si", "Si", "Si", "Si", "Si", "Si", "Si", "Si", "Si", "Si", "Si", "Si", "Si", "Si", "Si", "Si", "Si", "Si", "Si", "Si", "Si", "Si", "Si", "Si", "Si", "Si", "Si", "Si", "Si", "Si", "Si", "Si", "Si", "Si", "Si", "Si", "Si", "Si", "Si", "Si", "Si", "Si", "Ga", "Ga", "Ga", "Ga", "Ga", "Ga", "Ga", "Ga", "Ga", "Ga", "Cu", "Cu", "Cu", "Cu", "Cu", "Cu", "Cu", "Cu", "Cu", "Cu", "Ga", "Ga", "Ga", "Ga", "Ga", "Ga", "Ga", "Ga", "Ga", "Ga", "Ga", "Ga", "Ga", "Ga", "Ga", "Ga", "Ga", "Ga", "Ga", "Ga", "Cu", "Cu", "Cu", "Cu", "Cu", "Cu", "Cu", "Cu", "Cu", "Cu"], "cartesian_positions_angstrom": [[-3.83, 11.377, -13.899], [-4.331, 8.627, -13.897], [0.463, 2.542, -13.89], [0.744, 5.208, -13.83], [-5.021, 3.292, -13.792], [-1.944, 5.583, -13.857], [1.19, 7.924, -13.728], [-2.249, 2.948, -13.72], [-1.617, 8.222, -13.671], [-4.621, 5.965, -13.751], [-0.2, 3.846, -11.74], [-3.766, 3.776, -11.628], [-3.623, 7.724, -11.653], [-0.075, 7.74, -11.564], [3.81, 7.69, -11.492], [-3.792, 5.761, -10.28], [-0.051, 5.76, -10.244], [-0.036, 1.974, -10.199], [-3.824, 9.589, -10.159], [-3.849, 1.926, -10.13], [-5.745, 5.791, -8.916], [1.895, 5.748, -8.884], [-1.932, 5.759, -8.842], [-1.925, 1.921, -8.808], [-1.92, 9.633, -8.797], [-5.769, 7.686, -7.503], [1.923, 7.669, -7.488], [-5.771, 3.884, -7.49], [-1.921, 7.686, -7.471], [-1.928, 3.85, -7.46], [0.004, 7.689, -6.121], [-3.854, 3.853, -6.118], [-3.852, 7.693, -6.126], [-7.693, 3.848, -6.126], [0.006, 3.844, -6.124], [0.0, 9.616, -4.76], [-3.846, 5.77, -4.76], [-3.846, 9.616, -4.76], [0.0, 1.923, -4.76], [0.0, 5.77, -4.76], [1.923, 5.77, -3.4], [-1.923, 1.923, -3.4], [-1.923, 5.77, -3.4], [-1.923, 9.616, -3.4], [-5.77, 5.77, -3.4], [1.923, 7.693, -2.04], [-1.923, 3.846, -2.04], [-1.923, 7.693, -2.04], [-5.77, 3.846, -2.04], [-5.77, 7.693, -2.04], [-3.846, 7.693, -0.68], [-7.693, 3.846, -0.68], [0.0, 3.846, -0.68], [0.0, 7.693, -0.68], [-3.846, 3.846, -0.68], [-3.846, 9.616, 0.68], [0.0, 1.923, 0.68], [0.0, 5.77, 0.68], [0.0, 9.616, 0.68], [-3.846, 5.77, 0.68], [-1.923, 5.77, 2.04], [-1.923, 9.616, 2.04], [-5.77, 5.77, 2.04], [1.923, 5.77, 2.04], [-1.923, 1.923, 2.04], [-1.923, 7.693, 3.4], [-5.77, 3.846, 3.4], [-5.77, 7.693, 3.4], [1.923, 7.693, 3.4], [-1.923, 3.846, 3.4], [0.0, 3.846, 4.76], [0.0, 7.693, 4.76], [-3.846, 3.846, 4.76], [-3.846, 7.693, 4.76], [-3.846, 11.539, 4.76], [0.037, 5.77, 6.1], [-0.006, 9.617, 6.15], [-3.895, 5.769, 6.099], [-3.759, 9.617, 6.113], [-0.083, 1.921, 6.115], [-1.933, 5.774, 7.385], [2.014, 5.777, 7.41], [-5.862, 5.75, 7.426], [-1.971, 1.936, 7.564], [-1.881, 9.614, 7.582], [-5.772, 7.691, 8.728], [-1.96, 3.938, 8.855], [1.928, 7.637, 8.852], [-1.91, 7.608, 8.867], [-5.772, 3.902, 8.898], [0.036, 4.489, 9.977], [-3.901, 7.06, 10.012], [0.028, 6.895, 10.061], [-3.866, 4.66, 10.123], [3.825, 7.677, 10.24], [0.026, 1.384, 12.254], [-4.097, 10.156, 12.258], [-1.807, 7.132, 12.381], [-2.68, 1.838, 12.273], [-1.402, 9.716, 12.308], [0.348, 4.025, 12.322], [-2.303, 4.471, 12.4], [-4.468, 7.519, 12.336], [0.827, 6.896, 12.404], [-4.919, 4.701, 12.436], [1.964, 5.202, 13.961], [-6.097, 6.381, 13.992], [2.436, 7.894, 14.076], [-1.068, 2.881, 14.108], [-0.651, 5.586, 14.134], [-6.515, 3.649, 14.092], [-3.043, 8.68, 14.144], [-3.437, 5.992, 14.155], [-0.295, 8.273, 14.245], [-3.771, 3.286, 14.238], [-1.853, 7.12, 15.818], [-2.229, 4.462, 15.816], [-2.566, 1.737, 15.81], [0.878, 6.736, 15.826], [-4.587, 7.522, 15.799], [-4.988, 4.824, 15.829], [-1.502, 9.815, 15.809], [0.472, 4.058, 15.801], [0.081, 1.376, 15.821], [-4.19, 10.188, 15.818], [-1.848, 7.096, 18.323], [-2.238, 4.414, 18.323], [-2.639, 1.754, 18.315], [0.83, 6.714, 18.331], [-4.543, 7.497, 18.304], [-4.928, 4.846, 18.337], [-1.484, 9.852, 18.322], [0.463, 3.981, 18.312], [0.069, 1.362, 18.319], [-4.158, 10.221, 18.336], [-3.407, 5.974, 20.067], [-3.781, 3.322, 20.031], [-0.326, 8.288, 19.938], [-0.687, 5.531, 19.983], [-6.083, 6.341, 20.108], [-6.459, 3.7, 20.048], [-3.025, 8.653, 19.954], [-1.082, 2.854, 20.093], [2.375, 7.908, 19.974], [1.99, 5.172, 19.996]]}}, {"contact_face": "(100)", "contact_strains_percent": [-3.4, -5.3], "area_angstrom2": 59.2, "formula": "Cu17Ga40Si72", "electron_barrier_eV": 0.79, "hole_barrier_eV": 0.33, "interface_energy_J_per_m2": 0.69, "rough_electron_barriers_at_the_semiconductors_upper_and_lower_faces_from_the_field_in_its_middle_eV": [0.71, 0.86], "k_mesh": [4, 4, 1], "largest_force_eV_per_angstrom": 0.043, "relaxation_settled": true, "thickest_mixed_layer_angstrom": 0.0, "contact_atoms": 57, "contact_atoms_over_3.6_angstrom_from_the_semiconductors": 46, "structure_from_the_learned_potential": {"lattice_angstrom": [[7.693, 0.0, 0.0], [0.0, 7.693, 0.0], [1.917, -0.017, 40.158]], "species": ["Ga", "Ga", "Ga", "Ga", "Ga", "Ga", "Ga", "Ga", "Cu", "Cu", "Cu", "Cu", "Ga", "Ga", "Ga", "Ga", "Ga", "Ga", "Ga", "Ga", "Si", "Si", "Si", "Si", "Si", "Si", "Si", "Si", "Si", "Si", "Si", "Si", "Si", "Si", "Si", "Si", "Si", "Si", "Si", "Si", "Si", "Si", "Si", "Si", "Si", "Si", "Si", "Si", "Si", "Si", "Si", "Si", "Si", "Si", "Si", "Si", "Si", "Si", "Si", "Si", "Si", "Si", "Si", "Si", "Si", "Si", "Si", "Si", "Si", "Si", "Si", "Si", "Si", "Si", "Si", "Si", "Si", "Si", "Si", "Si", "Si", "Si", "Si", "Si", "Si", "Si", "Si", "Si", "Si", "Si", "Si", "Si", "Cu", "Ga", "Ga", "Ga", "Ga", "Ga", "Ga", "Ga", "Ga", "Cu", "Cu", "Cu", "Cu", "Ga", "Ga", "Ga", "Ga", "Ga", "Ga", "Ga", "Ga", "Cu", "Cu", "Cu", "Cu", "Ga", "Ga", "Ga", "Ga", "Ga", "Ga", "Ga", "Ga", "Cu", "Cu", "Cu", "Cu"], "cartesian_positions_angstrom": [[3.964, 5.859, -18.49], [0.111, 2.037, -18.483], [3.737, 1.842, -18.488], [7.59, 5.664, -18.481], [5.853, 3.957, -18.462], [2.03, 0.105, -18.448], [1.849, 3.745, -18.455], [5.672, 7.596, -18.443], [5.77, 1.936, -16.91], [1.933, 5.77, -16.909], [3.852, 3.851, -16.841], [0.005, 7.698, -16.867], [4.102, 6.03, -15.726], [0.249, 2.178, -15.726], [3.602, 1.678, -15.722], [7.455, 5.53, -15.721], [1.877, 7.65, -15.154], [5.733, 3.81, -15.148], [5.826, 0.059, -15.155], [1.971, 3.898, -15.148], [1.915, 6.995, -12.828], [1.939, 4.558, -12.825], [5.763, 3.15, -12.826], [5.788, 0.714, -12.829], [3.851, 7.7, -11.624], [7.696, 3.854, -11.618], [0.004, 7.701, -11.594], [3.852, 3.855, -11.593], [7.607, 5.772, -10.224], [3.941, 5.784, -10.223], [3.759, 1.924, -10.226], [0.096, 1.936, -10.221], [1.927, 5.774, -8.919], [5.773, 1.928, -8.921], [5.774, 5.774, -8.784], [1.929, 1.927, -8.782], [1.927, 3.879, -7.488], [5.77, 3.822, -7.488], [5.773, 0.033, -7.489], [1.924, 7.668, -7.486], [3.848, 3.847, -6.123], [3.849, 0.001, -6.125], [0.002, 3.847, -6.125], [0.001, 0.001, -6.123], [3.846, 5.77, -4.76], [3.846, 1.923, -4.76], [0.0, 5.77, -4.76], [0.0, 1.923, -4.76], [5.77, 1.923, -3.4], [5.77, 5.77, -3.4], [1.923, 1.923, -3.4], [1.923, 5.77, -3.4], [5.77, 3.846, -2.04], [5.77, 7.693, -2.04], [1.923, 3.846, -2.04], [1.923, 7.693, -2.04], [0.0, 0.0, -0.68], [0.0, 3.846, -0.68], [3.846, 0.0, -0.68], [3.846, 3.846, -0.68], [0.0, 1.923, 0.68], [0.0, 5.77, 0.68], [3.846, 1.923, 0.68], [3.846, 5.77, 0.68], [1.923, 5.77, 2.04], [1.923, 1.923, 2.04], [5.77, 5.77, 2.04], [5.77, 1.923, 2.04], [1.923, 7.693, 3.4], [1.923, 3.846, 3.4], [5.77, 7.693, 3.4], [5.77, 3.846, 3.4], [3.846, 3.846, 4.76], [3.846, 0.0, 4.76], [0.0, 3.846, 4.76], [0.0, 0.0, 4.76], [3.843, 5.771, 6.175], [3.84, 1.921, 6.077], [7.696, 5.77, 6.077], [7.693, 1.921, 6.176], [5.849, 5.773, 7.49], [5.687, 1.914, 7.49], [2.0, 1.941, 7.508], [1.844, 5.744, 7.507], [1.921, 7.688, 8.849], [5.767, 3.842, 8.847], [5.768, 7.689, 8.885], [1.922, 3.842, 8.916], [7.671, 0.77, 10.099], [3.865, 6.914, 10.097], [7.661, 3.181, 10.105], [3.874, 4.503, 10.106], [1.923, 7.69, 11.299], [3.906, 3.837, 12.426], [7.631, 3.838, 12.427], [7.478, 0.095, 12.492], [4.061, 7.578, 12.494], [1.764, 5.526, 12.74], [2.08, 2.15, 12.746], [5.515, 1.813, 12.924], [6.024, 5.863, 12.929], [1.922, 7.684, 13.973], [3.855, 5.7, 14.167], [7.683, 1.974, 14.166], [5.768, 3.837, 14.226], [7.62, 7.574, 15.612], [3.913, 0.098, 15.616], [1.796, 5.694, 15.599], [2.045, 1.976, 15.604], [3.708, 3.725, 15.742], [0.133, 3.945, 15.745], [5.658, 1.784, 15.726], [5.876, 5.886, 15.731], [1.92, 7.679, 17.207], [7.727, 1.872, 17.158], [3.806, 5.797, 17.157], [5.768, 3.832, 17.205], [3.943, 0.1, 18.701], [2.038, 2.019, 18.695], [5.865, 5.889, 18.658], [0.122, 3.926, 18.662], [5.668, 1.775, 18.66], [3.717, 3.741, 18.66], [7.588, 7.566, 18.701], [1.803, 5.646, 18.698], [1.92, 7.68, 20.19], [7.686, 1.913, 20.195], [3.85, 5.753, 20.195], [5.766, 3.832, 20.117]]}, "structure_relaxed_in_r2scan": {"lattice_angstrom": [[7.693, 0.0, 0.0], [0.0, 7.693, 0.0], [1.914, -0.016, 40.253]], "species": ["Ga", "Ga", "Ga", "Ga", "Ga", "Ga", "Ga", "Ga", "Cu", "Cu", "Cu", "Cu", "Ga", "Ga", "Ga", "Ga", "Ga", "Ga", "Ga", "Ga", "Si", "Si", "Si", "Si", "Si", "Si", "Si", "Si", "Si", "Si", "Si", "Si", "Si", "Si", "Si", "Si", "Si", "Si", "Si", "Si", "Si", "Si", "Si", "Si", "Si", "Si", "Si", "Si", "Si", "Si", "Si", "Si", "Si", "Si", "Si", "Si", "Si", "Si", "Si", "Si", "Si", "Si", "Si", "Si", "Si", "Si", "Si", "Si", "Si", "Si", "Si", "Si", "Si", "Si", "Si", "Si", "Si", "Si", "Si", "Si", "Si", "Si", "Si", "Si", "Si", "Si", "Si", "Si", "Si", "Si", "Si", "Si", "Cu", "Ga", "Ga", "Ga", "Ga", "Ga", "Ga", "Ga", "Ga", "Cu", "Cu", "Cu", "Cu", "Ga", "Ga", "Ga", "Ga", "Ga", "Ga", "Ga", "Ga", "Cu", "Cu", "Cu", "Cu", "Ga", "Ga", "Ga", "Ga", "Ga", "Ga", "Ga", "Ga", "Cu", "Cu", "Cu", "Cu"], "cartesian_positions_angstrom": [[3.944, 5.831, -18.49], [0.095, 2.013, -18.487], [3.76, 1.871, -18.491], [7.609, 5.69, -18.487], [5.84, 3.946, -18.46], [2.024, 0.096, -18.445], [1.864, 3.756, -18.46], [5.68, 7.606, -18.446], [5.765, 1.932, -16.892], [1.939, 5.77, -16.892], [3.852, 3.851, -16.803], [0.005, 7.698, -16.835], [4.112, 6.024, -15.753], [0.252, 2.188, -15.773], [3.592, 1.678, -15.754], [7.451, 5.515, -15.772], [1.886, 7.672, -15.148], [5.746, 3.816, -15.138], [5.818, 0.032, -15.15], [1.958, 3.888, -15.139], [1.916, 6.995, -12.829], [1.937, 4.554, -12.821], [5.764, 3.148, -12.821], [5.786, 0.707, -12.829], [3.85, 7.697, -11.618], [7.697, 3.85, -11.611], [0.004, 7.697, -11.588], [3.85, 3.851, -11.588], [7.602, 5.768, -10.222], [3.943, 5.781, -10.224], [3.757, 1.92, -10.224], [0.098, 1.932, -10.221], [1.927, 5.773, -8.934], [5.773, 1.926, -8.934], [5.772, 5.773, -8.777], [1.928, 1.925, -8.777], [1.928, 3.884, -7.493], [5.77, 3.814, -7.493], [5.774, 0.037, -7.492], [1.924, 7.66, -7.492], [3.848, 3.847, -6.126], [3.848, 0.0, -6.128], [0.002, 3.847, -6.129], [0.002, 0.001, -6.126], [3.846, 5.77, -4.76], [3.846, 1.923, -4.76], [0.0, 5.77, -4.76], [0.0, 1.923, -4.76], [5.77, 1.923, -3.4], [5.77, 5.77, -3.4], [1.923, 1.923, -3.4], [1.923, 5.77, -3.4], [5.77, 3.846, -2.04], [5.77, 7.693, -2.04], [1.923, 3.846, -2.04], [1.923, 7.693, -2.04], [0.0, 0.0, -0.68], [0.0, 3.846, -0.68], [3.846, 0.0, -0.68], [3.846, 3.846, -0.68], [0.0, 1.923, 0.68], [0.0, 5.77, 0.68], [3.846, 1.923, 0.68], [3.846, 5.77, 0.68], [1.923, 5.77, 2.04], [1.923, 1.923, 2.04], [5.77, 5.77, 2.04], [5.77, 1.923, 2.04], [1.923, 7.693, 3.4], [1.923, 3.846, 3.4], [5.77, 7.693, 3.4], [5.77, 3.846, 3.4], [3.846, 3.846, 4.76], [3.846, 0.0, 4.76], [0.0, 3.846, 4.76], [0.0, 0.0, 4.76], [3.846, 5.771, 6.174], [3.838, 1.92, 6.079], [7.7, 5.772, 6.079], [7.693, 1.921, 6.174], [5.845, 5.774, 7.486], [5.693, 1.915, 7.486], [1.989, 1.944, 7.504], [1.856, 5.744, 7.504], [1.923, 7.69, 8.845], [5.769, 3.844, 8.838], [5.769, 7.69, 8.88], [1.923, 3.844, 8.908], [7.665, 0.782, 10.1], [3.873, 6.904, 10.1], [7.66, 3.194, 10.104], [3.879, 4.492, 10.105], [1.923, 7.688, 11.261], [3.874, 3.817, 12.426], [7.665, 3.862, 12.428], [7.488, 0.097, 12.487], [4.05, 7.581, 12.489], [1.769, 5.577, 12.705], [2.077, 2.102, 12.707], [5.516, 1.811, 12.907], [6.023, 5.868, 12.911], [1.923, 7.685, 13.981], [3.858, 5.69, 14.134], [7.679, 1.986, 14.134], [5.769, 3.838, 14.184], [7.625, 7.582, 15.587], [3.912, 0.092, 15.59], [1.814, 5.699, 15.576], [2.029, 1.975, 15.578], [3.728, 3.735, 15.738], [0.116, 3.939, 15.741], [5.672, 1.813, 15.715], [5.864, 5.861, 15.718], [1.921, 7.682, 17.192], [7.729, 1.87, 17.154], [3.806, 5.802, 17.154], [5.768, 3.836, 17.245], [3.922, 0.089, 18.719], [2.026, 1.999, 18.711], [5.856, 5.89, 18.681], [0.122, 3.914, 18.691], [5.679, 1.781, 18.68], [3.72, 3.757, 18.687], [7.612, 7.582, 18.717], [1.816, 5.672, 18.71], [1.92, 7.681, 20.25], [7.684, 1.916, 20.247], [3.849, 5.753, 20.247], [5.766, 3.835, 20.15]]}}], "notes_on_the_results": {"notes": ["the search could add or remove atoms at the chemical potentials given, as if from a reservoir, and the interface energy includes what that gained; had the two crystals been their only source, with pure elements left over, the same cells would give 0.95 J/m², or less if those elements reacted in turn"]}, "run_times": ["structure search with the learned potential PET-MAD, 4 runs (129 to 154 atoms): 754 to 1,204 s each on 16 vCPUs (AMD EPYC, Intel Xeon).", "r²SCAN relaxation in our DFT code, 4 runs (129 to 154 atoms): 75 to 209 s each on 16 vCPUs (AMD EPYC).", "r²SCAN single point in our DFT code (154 atoms): 813 s on 16 vCPUs (AMD EPYC).", "r²SCAN single point in our DFT code, 3 runs (129 to 145 atoms): 106 to 206 s each on 16 vCPUs (AMD EPYC)."]}